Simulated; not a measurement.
{"material": "amorphous SiO₂/largely crystalline HfO₂ with an oxide layer of Ag", "family": "dipole layers between amorphous silica and largely crystalline hafnia", "design": {"dopant": "Ag", "codopant": null, "share": 50}, "added_cations_1e14_per_cm2": {"Ag": 7.26}, "method": "Learned potentials made this structure. NEP89 quenched the two films, and PET-MAD relaxed them, and then, with every mass set to 25 u, melted the middle of the stack at 5000 K, held it at 3200 K for 4.5 ps, cooled it to 1400 K in 9 ps and then to 100 K, and relaxed it. r²SCAN at 500 eV (PAW, Γ point, dipole correction) then relaxed it for up to 12 steps, towards 0.12 eV/Å. Atoms tagged 0 stayed where the potentials put them, and those tagged 2 moved as one body. The undoped stacks' and crystalline oxides' values were calculated beforehand in the DFT code, with the same PAW files. A threshold shift is the vacuum step of a blank, which is the same stack with a layer of HfO₂, less this stack's.", "check_against_measurements": "This method missed its check: for six elements, differences between mean shifts were 0.32 V off, where 0.25 was allowed and predicting no change gives 0.44. That supports a large change's direction, and not its size. The other quantities are unchecked. No measured shift was compared for Ag.", "limits": "There is no silicon channel, gate metal or fixed charge, and the layer was put at the interface by hand. The potentials have no explicit long-range electrostatics. PET-MAD's energies favour large dipoles more than r²SCAN's do, so it probably exaggerates differences between layers. The slab's free faces can set its gap. The melt's height is fixed by an assumed volume for each oxide, which the added thickness mostly repeats.", "note": "This is one small glass. Its step scatters from glass to glass by 0.6 to 1.2 V, depending on the layer, so only the mean of many is a prediction. A state's shares are as the DFT code divides it among the atoms, and another division would give other shares.", "zero_of_the_shifts": "The blank only adds HfO₂ to HfO₂, which should shift nothing, yet its vacuum step lies 0.26 ± 0.05 V from that of the stack with no layer, for an unknown cause. So the zero of these shifts is unsure by about that much, and those from the blank were mostly more negative than the measured ones.", "threshold_shift_of_all_cells_V": {"mean": -0.943, "standard_error": 0.082, "cells": 121, "mean_from_the_stack_with_no_layer": -0.669}, "r2SCAN": {"vacuum_step_hafnia_less_silica_eV": 0.252, "slab_gap_eV": 1.796, "highest_filled_state_shares": {"O": 0.5, "Si": 0.0, "Hf": 0.03, "Ag": 0.47}, "lowest_empty_state_shares": {"O": 0.43, "Si": 0.03, "Hf": 0.04, "Ag": 0.51}, "threshold_shift_V": -1.048, "largest_force_left_eV_per_angstrom": 0.392, "dopants": {"Ag": {"effective_coordination_number": 2.82, "oxygen_bond_angstrom": 2.302, "share_of_its_oxygens_on_Si": 0.22, "share_of_its_oxygens_on_Hf": 0.83}}, "Si_O_Si_bridges": 47, "oxygens_on_one_Si": 2, "O_O_bonds": 0}, "structure_from_the_learned_potentials": {"cell_angstrom": [10.5, 10.5, 28.0], "elements": "O Si O O Si O O O Si O O O Si Si O O Si O O Si Si Si O O O O O O O Si Si O O Si O Si Si O Si O O O O O O O Si O O Si O Si O Si O Si O O O Si O O O Si O O Si Si O O O O O O Hf O O Hf O Hf O Hf O O Hf O O O O O O Hf O O Hf Hf O O Hf O Hf O O O O O O Hf Hf Hf O Hf O Hf Hf O Hf O O O O Hf O O O Hf Hf O O Hf O O O Hf O O Hf O O O Hf O O O Ag O Ag Ag Ag Ag Ag Ag O O Ag O", "tags": "111010011110011110000000011011011100110100001000111110100110100100001011222122221211212122112121111122112111112221121122112212211222121112221221111111111111", "positions_angstrom": [[0.661, 8.616, 12.087], [9.81, 9.526, 11.883], [5.937, 6.115, 8.914], [5.727, 4.44, 7.104], [3.882, 8.211, 12.743], [9.86, 3.636, 5.705], [4.069, 10.345, 7.443], [7.381, 7.802, 10.153], [0.774, 1.654, 11.617], [6.868, 3.871, 9.486], [5.456, 7.809, 12.209], [3.89, 1.062, 5.101], [5.192, 7.603, 5.889], [6.132, 1.049, 10.589], [0.904, 4.706, 9.741], [3.221, 5.801, 8.987], [1.605, 6.003, 9.028], [2.062, 2.992, 5.453], [9.553, 6.292, 5.863], [6.739, 4.906, 8.262], [4.602, 10.347, 5.898], [10.162, 10.208, 6.331], [0.714, 2.523, 7.641], [4.682, 3.587, 5.017], [3.867, 2.398, 7.359], [8.809, 8.983, 13.005], [2.273, 1.307, 12.096], [0.279, 1.008, 5.533], [8.924, 2.299, 8.958], [8.451, 8.61, 9.197], [3.622, 2.554, 5.74], [1.323, 7.273, 9.99], [4.896, 1.454, 11.624], [5.964, 8.368, 10.721], [6.201, 0.14, 6.066], [4.479, 6.776, 8.732], [1.294, 7.219, 11.61], [0.667, 1.488, 10.017], [4.22, 1.172, 8.385], [3.314, 0.802, 9.712], [7.399, 4.626, 5.129], [4.439, 8.884, 5.191], [8.222, 4.952, 7.576], [5.248, 6.187, 5.094], [5.696, 1.379, 9.059], [1.017, 6.368, 7.57], [5.783, 4.693, 5.512], [9.318, 7.638, 8.198], [0.399, 5.886, 12.004], [0.112, 4.514, 11.166], [3.633, 9.625, 11.93], [3.492, 0.614, 11.328], [10.213, 0.591, 12.216], [8.778, 4.847, 6.029], [6.272, 9.965, 10.819], [7.301, 9.563, 6.568], [8.658, 9.953, 5.79], [0.591, 3.216, 12.019], [2.801, 7.125, 12.181], [10.303, 7.266, 6.954], [7.424, 1.919, 11.043], [10.142, 0.188, 7.885], [4.367, 7.405, 7.259], [8.113, 3.086, 10.107], [7.586, 9.566, 8.171], [0.325, 8.695, 6.3], [10.347, 1.604, 8.652], [0.586, 2.57, 6.025], [9.04, 4.165, 10.889], [6.732, 8.081, 6.166], [9.344, 9.414, 10.307], [4.673, 8.026, 9.78], [8.726, 9.47, 20.969], [5.227, 6.747, 21.168], [1.727, 8.221, 22.554], [6.851, 8.219, 18.848], [3.468, 1.825, 22.978], [10.473, 0.385, 21.448], [5.22, 4.218, 20.972], [10.473, 5.634, 21.455], [0.026, 5.537, 19.32], [5.229, 8.22, 22.558], [3.502, 5.444, 19.434], [1.684, 0.529, 17.385], [6.974, 0.383, 21.455], [1.325, 7.71, 16.107], [6.972, 1.823, 22.983], [10.169, 2.317, 15.742], [10.477, 9.516, 22.921], [1.724, 6.746, 21.166], [3.459, 0.106, 19.329], [8.878, 4.296, 18.756], [1.723, 1.497, 21.162], [7.019, 0.24, 19.284], [8.721, 2.97, 22.559], [1.665, 9.518, 18.884], [4.943, 7.999, 16.781], [0.266, 3.055, 18.627], [6.934, 1.206, 17.504], [3.494, 5.442, 14.95], [1.721, 2.969, 22.555], [6.98, 9.516, 22.931], [1.832, 5.511, 17.247], [8.355, 2.533, 18.012], [3.476, 7.077, 22.978], [5.558, 2.8, 17.522], [3.298, 2.984, 18.733], [5.116, 4.328, 18.85], [10.226, 1.471, 17.499], [3.244, 6.947, 16.312], [10.473, 1.822, 22.979], [3.474, 5.634, 21.453], [8.726, 6.747, 21.167], [3.531, 1.428, 17.538], [1.795, 4.366, 18.89], [8.723, 1.5, 21.166], [0.037, 6.756, 17.418], [3.085, 8.167, 18.366], [3.479, 9.519, 22.929], [10.478, 7.074, 22.982], [5.083, 0.118, 17.388], [8.641, 9.172, 18.749], [5.232, 9.467, 20.973], [5.224, 1.496, 21.169], [6.99, 5.029, 19.237], [8.728, 8.22, 22.556], [6.974, 5.632, 21.456], [0.095, 8.19, 18.864], [8.936, 7.926, 17.016], [3.474, 0.383, 21.452], [6.964, 4.265, 22.932], [1.73, 9.468, 20.968], [3.521, 2.428, 15.774], [5.221, 2.971, 22.557], [6.771, 1.044, 15.476], [10.395, 0.191, 19.314], [5.017, 9.012, 18.66], [8.715, 4.219, 20.974], [6.978, 7.073, 22.983], [1.721, 4.218, 20.972], [4.711, 4.063, 15.663], [10.466, 4.265, 22.929], [3.47, 4.268, 22.93], [9.238, 5.226, 17.073], [6.96, 7.417, 16.405], [8.704, 0.074, 17.248], [7.929, 10.309, 14.313], [6.188, 6.21, 13.812], [10.195, 8.455, 14.786], [8.384, 3.43, 15.181], [5.897, 1.872, 13.663], [5.321, 9.746, 15.072], [3.839, 8.249, 14.332], [4.761, 5.36, 17.174], [1.427, 3.585, 15.625], [6.372, 4.162, 14.584]]}, "structure_after_r2SCAN": {"cell_angstrom": [10.5, 10.5, 28.0], "elements": "O Si O O Si O O O Si O O O Si Si O O Si O O Si Si Si O O O O O O O Si Si O O Si O Si Si O Si O O O O O O O Si O O Si O Si O Si O Si O O O Si O O O Si O O Si Si O O O O O O Hf O O Hf O Hf O Hf O O Hf O O O O O O Hf O O Hf Hf O O Hf O Hf O O O O O O Hf Hf Hf O Hf O Hf Hf O Hf O O O O Hf O O O Hf Hf O O Hf O O O Hf O O Hf O O O Hf O O O Ag O Ag Ag Ag Ag Ag Ag O O Ag O", "tags": "111010011110011110000000011011011100110100001000111110100110100100001011222122221211212122112121111122112111112221121122112212211222121112221221111111111111", "positions_angstrom": [[0.488, 8.552, 12.164], [9.695, 9.506, 11.886], [5.935, 6.11, 8.904], [5.727, 4.44, 7.104], [3.883, 8.379, 12.614], [9.86, 3.636, 5.705], [4.069, 10.345, 7.443], [7.377, 7.806, 10.138], [0.737, 1.639, 11.634], [6.855, 3.867, 9.473], [5.411, 7.927, 12.131], [3.89, 1.062, 5.101], [5.192, 7.603, 5.889], [6.13, 1.08, 10.573], [0.895, 4.721, 9.742], [3.207, 5.828, 9.005], [1.589, 6.03, 9.052], [2.062, 2.992, 5.453], [9.553, 6.292, 5.863], [6.739, 4.906, 8.262], [4.602, 10.347, 5.898], [10.162, 10.208, 6.331], [0.714, 2.523, 7.641], [4.682, 3.587, 5.017], [3.867, 2.398, 7.359], [8.508, 9.062, 12.86], [2.258, 1.363, 12.079], [0.279, 1.008, 5.533], [8.932, 2.328, 8.933], [8.449, 8.615, 9.196], [3.622, 2.554, 5.74], [1.275, 7.29, 10.016], [4.882, 1.508, 11.562], [5.958, 8.419, 10.677], [6.201, 0.14, 6.066], [4.479, 6.776, 8.732], [1.252, 7.247, 11.645], [0.611, 1.441, 10.037], [4.22, 1.172, 8.385], [3.242, 0.936, 9.653], [7.399, 4.626, 5.129], [4.439, 8.884, 5.191], [8.222, 4.952, 7.576], [5.248, 6.187, 5.094], [5.696, 1.388, 9.031], [1.017, 6.368, 7.57], [5.783, 4.693, 5.512], [9.318, 7.638, 8.198], [0.417, 5.868, 12.026], [0.097, 4.524, 11.164], [3.566, 9.68, 11.663], [3.463, 0.715, 11.257], [10.212, 0.548, 12.269], [8.778, 4.847, 6.029], [6.303, 10.004, 10.741], [7.301, 9.563, 6.568], [8.658, 9.953, 5.79], [0.521, 3.2, 11.988], [2.766, 7.262, 12.191], [10.303, 7.266, 6.954], [7.433, 1.942, 11.024], [10.142, 0.188, 7.885], [4.367, 7.405, 7.259], [8.117, 3.106, 10.091], [7.586, 9.566, 8.171], [0.325, 8.695, 6.3], [10.347, 1.604, 8.652], [0.586, 2.57, 6.025], [9.022, 4.22, 10.845], [6.732, 8.081, 6.166], [9.353, 9.437, 10.272], [4.695, 8.066, 9.701], [8.95, 10.566, 20.495], [5.45, 7.843, 20.694], [1.951, 9.317, 22.08], [7.132, 9.313, 18.456], [3.692, 2.922, 22.504], [10.697, 1.481, 20.974], [5.443, 5.314, 20.498], [10.697, 6.73, 20.981], [0.22, 6.599, 18.864], [5.452, 9.316, 22.085], [3.727, 6.463, 18.953], [1.92, 1.545, 16.87], [7.198, 1.479, 20.981], [1.674, 8.986, 16.083], [7.196, 2.919, 22.509], [10.638, 3.442, 15.273], [10.7, 10.612, 22.447], [1.948, 7.843, 20.692], [3.674, 1.212, 18.843], [9.075, 5.346, 18.276], [1.947, 2.593, 20.688], [7.306, 1.358, 18.783], [8.944, 4.066, 22.085], [1.904, 10.522, 18.389], [5.151, 8.978, 16.486], [0.452, 4.122, 18.207], [7.194, 2.234, 16.934], [3.472, 6.185, 14.689], [1.944, 4.065, 22.082], [7.203, 10.613, 22.458], [1.968, 6.572, 16.858], [8.593, 3.628, 17.39], [3.7, 8.173, 22.504], [5.824, 3.832, 17.041], [3.484, 4.052, 18.082], [5.341, 5.357, 18.373], [10.507, 2.574, 17.03], [3.475, 7.877, 16.042], [10.696, 2.918, 22.505], [3.698, 6.73, 20.979], [8.949, 7.843, 20.693], [3.774, 2.408, 17.01], [2.005, 5.389, 18.446], [8.947, 2.596, 20.692], [0.252, 7.833, 17.091], [3.408, 9.19, 18.203], [3.702, 10.615, 22.456], [10.701, 8.171, 22.508], [5.353, 1.121, 16.925], [8.89, 10.305, 18.341], [5.455, 10.564, 20.499], [5.448, 2.592, 20.695], [7.201, 6.08, 18.757], [8.951, 9.317, 22.082], [7.197, 6.728, 20.982], [0.272, 9.265, 18.537], [9.199, 9.055, 16.57], [3.697, 1.479, 20.978], [7.188, 5.361, 22.459], [1.954, 10.564, 20.495], [3.987, 3.214, 15.175], [5.444, 4.067, 22.084], [7.097, 1.88, 14.956], [10.659, 1.289, 18.831], [5.267, 10.09, 18.312], [8.938, 5.316, 20.501], [7.202, 8.169, 22.51], [1.944, 5.314, 20.498], [4.962, 4.988, 15.231], [10.69, 5.361, 22.455], [3.693, 5.364, 22.456], [9.422, 6.338, 16.629], [7.2, 8.5, 16.104], [9.026, 1.15, 16.755], [7.881, 10.7, 14.034], [7.584, 7.077, 13.774], [10.492, 10.182, 14.966], [8.726, 4.504, 14.751], [5.913, 2.878, 13.349], [5.261, 10.598, 14.723], [3.856, 8.825, 14.142], [5.023, 6.373, 16.693], [1.662, 4.902, 14.854], [6.596, 5.091, 14.117]]}, "run_times": ["melt and quench of 2 cells with the learned potential PET-MAD, 64 runs (156 atoms): 2,082 to 5,046 s each on 4 vCPUs (AMD EPYC, Intel Xeon).", "r²SCAN relaxation, 124 runs (156 atoms): 103 to 966 s each on 16 vCPUs (AMD EPYC, Intel Xeon).", "HSE06 single point, 4 runs (156 atoms): 426 to 676 s each on 16 vCPUs (AMD EPYC, Intel Xeon)."]}